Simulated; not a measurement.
{"formula": "Ba2MgIrO6", "space_group": "Fm-3m", "property": "magnetocrystalline anisotropy and orbital moments", "method": {"name": "r²SCAN with spin–orbit coupling, in the projected form, by second variation", "program": "dft", "known_error": "Our tests hardly cover such a crystal, and so don't give its error. r²SCAN has no unique form for spins that can tilt. On 60 random magnets with small cells, in the DFT code but with older PAW data and coarser k-meshes, the spin–orbit part in its multicollinear form, which we trust less, differed from the projected form's by a median of 21%, and had the other sign for 6. In the projected form, second variation came within 10% of self-consistent runs for 56 of the 58 of those that had both."}, "notes": ["These values belong to the calculated collinear order, which may well not be the real one, and another order would have others.", "With so heavy an element, second variation can be a third off a self-consistent result.", "With 4d and 5d ions we have set three insulators against measurements, whose sizes are uncertain by a factor of two or three. For SrRu₂O₆ and NaOsO₃ r²SCAN gave the measured easy axis, but a smaller size, by up to about five times, or fifteen with canting left out. For (NH₄)₂ReF₆, with rubidium standing in for its ammonium, it gave about twice the size that a powder's susceptibility suggests, and the other sign.", "The anisotropy is for 0 K, and includes the dipolar energy. We haven't tested the orbital moments against measurements.", "The remaining notes are on the crystal's structure and ground state.", "The magnetic orders were compared without spin–orbit coupling, which is strong on Ir, and can change which is lowest.", "r²SCAN can choose the wrong magnetic order, or give one to a crystal that really has none."], "caution": "The crystal's structure or ground state is in some doubt; see the notes after the results.", "structure": {"cell": {"a": 8.08}, "sites": [["Ba", "8c", 0.25, 0.25, 0.25], ["Mg", "4a", 0, 0, 0], ["Ir", "4b", 0.5, 0.5, 0.5], ["O", "24e", 0.26, 0, 0]], "relaxed_in": "r²SCAN", "starting_structure": "a calculated one from the Alexandria database"}, "values": {"anisotropy_constant_MJ_per_m3": 2.63, "anisotropy_energy_meV_per_magnetic_atom": 2.2, "easy_axis": "c", "direction_is_clear_of_the_known_error": null, "orbital_moments_μB": {"spins along c": {"Ir": -0.025, "O": 0.011}, "spins along a": {"Ir": -0.021, "O": 0.011}}}, "ground_state": {"method": "r²SCAN", "program": "dft", "energy_above_hull_meV_per_atom": 0, "magnetic_order": "antiferromagnetic"}, "notes_on_the_results": {"notes": ["In the calculated order, spins are opposed in 2/3 of the Ir–Ir pairs at 5.71 Å and in none at 8.08 Å. The real crystal's pattern can be another.", "These values may be far off, even in sign, since it is an insulator whose Ir has a d orbital of the minority spin that is 54% full.", "Spin–orbit coupling is added to the collinear state by second variation. In r²SCAN the spin moments within atomic spheres are Ir ±1.11, O ±0.18 μB. Without spin–orbit coupling, and on a rough k-mesh, the gap is about 0.5 eV.", "The easy axis comes out as c. Spins at right angles to it, along a, cost 2.16 meV per magnetic atom more, so K = 2.63 MJ/m³. The order has less symmetry than the crystal, and this is for the domain whose spins are reversed by the shortest step along [011] and kept by that along [110].", "In meV per magnetic atom, the energy along a less that along c is made of +2.18 from spin–orbit coupling in second variation and −0.01 from the dipolar fields between the atoms (without a sample's shape). Half the change in each element's spin–orbit energy is Ba −0.27, Mg +0.00, Ir +1.92, O +0.02. That splits what two elements cause together equally between them, and would add up to the first part if second order were exact.", "Orbital moments are means over a site's atoms, projected on orthogonalised (Löwdin) atomic orbitals, in second variation, and positive where parallel to the atom's spin.", "The dipolar part is summed over the spin density of the run without spin–orbit coupling. It leaves out each atom's field on itself, taking an atom to be all the points that lie nearest to it.", "In its projected form, r²SCAN sees the spin density only along the direction that is being tested, so a tilt of the spins away from that direction has no exchange field.", "The finest k-mesh has 512 points, with a smearing of 0.05 eV. The directions are compared by their free energies at that smearing. The PAW data and the cutoff, of 627 eV, are the defaults of the DFT code.", "The remaining notes are on the crystal's structure and ground state.", "Without a U, the gap in r²SCAN of a compound with moments on an open d shell can be several times too narrow."]}, "run_times": {"this_property": ["r²SCAN single point (20 atoms, 64 k-points, spin-polarised): 14 s on 4 vCPUs (Intel Xeon).", "NumPy and SciPy, dipolar sum over the spin density: 10 s on 4 vCPUs (Intel Xeon).", "r²SCAN single point with force-theorem magnetic anisotropy, continued from the converged state, 2 runs (20 atoms, 64 k-points, spin-polarised): 56 s and 2.7 min (512-point k-mesh for the non-self-consistent bands) on 4 vCPUs (Intel Xeon).", "Together these used 16 vCPU-minutes."]}}